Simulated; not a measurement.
{"formula": "KCa2AcSe4", "space_group": "P2/m", "property": "spin–orbit splittings at the band edges", "method": {"name": "r²SCAN with spin–orbit coupling", "program": "dft", "known_error": "In our tests on 11 semiconductors with no atom heavier than tellurium, r²SCAN's split-off energies were typically 5% under the measured ones (in Carrier and Wei, arXiv:cond-mat/0403409), while its gaps are usually too narrow, and its spin splittings have had only one test against measurement (Sakano et al., arXiv:1205.3005)."}, "notes": ["The bands, and so the gap, were made self-consistent with spin–orbit coupling, with no atom moved.", "The crystal has an inversion, which with time reversal keeps every level twofold, so no band's spins are split.", "The remaining notes are on the crystal's structure and ground state.", "The gap in r²SCAN+rVV10 is typically 20 to 30% too narrow, by our tests."], "values": {"r²SCAN_gap_without_the_coupling_eV": 1.81, "r²SCAN_gap_with_the_coupling_eV": 1.74, "valence_top_at": "Γ", "conduction_bottom_at": "Γ", "valence_split_off_energy_eV": 0.34, "valence_spin_splitting_meV": 0, "valence_spin_splitting_coefficient_α_eV_Å": 0, "conduction_spin_splitting_meV": 0, "conduction_spin_splitting_coefficient_α_eV_Å": 0}, "structure": {"cell": {"a": 7.491, "b": 4.362, "c": 7.524, "beta": 108.62}, "sites": [["K", "1a", 0, 0, 0], ["Ca", "1f", 0, 0.5, 0.5], ["Ca", "1g", 0.5, 0, 0.5], ["Ac", "1e", 0.5, 0.5, 0], ["Se", "2m", 0.2512, 0, 0.7354], ["Se", "2n", 0.2669, 0.5, 0.2728]], "relaxed_in": "r²SCAN+rVV10", "starting_structure": "a calculated one from the Alexandria database"}, "ground_state": {"method": "r²SCAN+rVV10", "program": "dft", "energy_above_hull_meV_per_atom": 55, "magnetic_order": "none"}, "notes_on_the_results": {"notes": ["Without the coupling, the valence edge at Γ has three levels within 231 meV. With it, the second pair of levels there lies 131 meV lower than the first, and the third 445 meV lower. That fits one threefold level which the crystal field has split, with a split-off energy of 341 meV, though the levels' orbitals weren't examined.", "Without the coupling, the conduction edge isn't a threefold level that lies clear of the other bands, so it gets no split-off energy."]}, "run_times": {"this_property": ["r²SCAN single point, 2 runs (8 atoms): 22 s (48 k-points) and 46 s (168 k-points) on 4 vCPUs (Intel Xeon).", "r²SCAN single point with band energies, 2 runs (8 atoms, 48 k-points): 16 s (bands at 21 k-points) and 40 s (bands at 108 k-points) on 4 vCPUs (Intel Xeon).", "r²SCAN+SOC single point with band energies (8 atoms, 48 k-points, with a search for the band edges over many further k-points): 3.9 min on 16 vCPUs (Intel Xeon).", "Together these used 71 vCPU-minutes."]}}